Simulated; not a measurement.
{"fragment": "cyclo[CCHCHCHCH]", "formula": "C5H4", "face": "ZrSi₂(021)", "about": "Part of a network of reactions for the thermal atomic layer deposition of ZrSi2 on itself. The slab was cut from the crystal at rev-vdW-DF2's lattice (a = 3.698, b = 14.789, c = 3.674 Å), and is 8.9 Å thick, with its lowest 56% of atoms held and Si outermost. In rev-vdW-DF2 it had the lowest surface energy, by only 2.8%, of 36 endings of 9 low-index faces that aren't polar, each in its smallest cell, at chemical potentials midway between those of the film's equilibria with its two neighbouring solids. In rev-vdW-DF2's tests of this slab with Cl, CO and an adatom, a finer k-mesh than the energies' moved an energy of adsorption by up to 0.02 eV (1.3%), a wider cell (where the site was the same) by 0.03 eV (2.3%), and more held layers by 0.10 eV (7.1%), where the percentages are of those energies' mean size. By rev-vdW-DF2's static energies this ending would take up more Si even at the film's Si-poor limit, so a lone fragment here binds to a face that would probably be partly covered.", "method": "Plane-wave PAW DFT. rev-vdW-DF2 made the structures and vibrations, from starts that learned potentials proposed, and r²SCAN+rVV10, optB88-vdW and RPBE are single points on those structures. optB88-vdW is close kin to rev-vdW-DF2, so their agreement shows little, and RPBE has no dispersion, so it binds large fragments too weakly. A star marks what is adsorbed. Each fragment is alone in its cell on a clean face, where a film that grows is crowded and rough. Energies are electronic, with no zero-point energy unless they say so. The slab is Zr18Si36, with its lowest 30 atoms held, in a cell of 0.92 nm² by 25 Å, with a dipole correction. Its k-mesh is 2×2 shifted for structures and 3×3 for energies, which are extrapolated from a Gaussian smearing of 0.2 eV. Each energy had a search for lower electronic states. rev-vdW-DF2's also tested for a magnet, and the other methods have spin only where it found one. Free molecules and solids were relaxed in rev-vdW-DF2 too, in cells and meshes of their own, and each method has one cutoff for them and the slab. Atoms count as bonded within 1.22 times the sum of their covalent radii plus 0.1 Å, and hollows of different stacking aren't told apart. Wavenumbers are with the slab held still, so by the reduced mass the stretch of a bond to one of its atoms is too low, by up to about half where that atom is much the lighter.", "search": "The learned potential PET-MAD relaxed 112 starts, which were made by docking it at random sites. It then tried 96 changes to the lowest. Another learned potential relaxed 144 more starts. DFT relaxed 5 of the proposed structures.", "known_errors": ["Against 9 binding energies of H, O and small molecules on Ru, Rh and Ir, derived from measurements, the mean absolute error was 0.33 eV (29% of the mean size) in rev-vdW-DF2, 0.49 (43%) in r²SCAN+rVV10, 0.33 (29%) in optB88-vdW and 0.29 (25%) in RPBE. In rev-vdW-DF2, all of them were too strong. RPBE's error is mostly that of NH₃ and two alkanes, which it binds too weakly or not at all. In rev-vdW-DF2, 7 differences between them of over 0.2 eV (0.61 on average) were 25% off, and 100% had the right sign. So rev-vdW-DF2 missed our pass mark (0.2 eV and 25%, with differences under 50% off and 85% right in sign). Trends between faces are barely tested. No measured case had a halogen, a precursor or a large ligand, or was on Mo or a compound.", "A random 75 early fragments were searched again, about three times as hard and from another seed. In rev-vdW-DF2 that found a state over 0.1 eV lower (3% of a mean formation energy) in 6 of them, by at most 0.8 eV. The larger ones among them had had about 50 to 65 starts on PET-MAD, where later ones have 112."], "first_starts_that_became_something_else_on_PET-MAD": {"cyclo[CCHCCHCH]* + H*": 1}, "formation_energy_eV": {"reaction": "5 CH4(g) → cyclo[CCHCHCHCH]* + 8 H2(g)", "rev-vdW-DF2": 5.02, "r²SCAN+rVV10": 5.79, "optB88-vdW": 5.01, "RPBE": 6.58, "range": "1.57 eV, 28% of their mean size (0.78 eV without RPBE)", "signs": "agree"}, "in_rev-vdW-DF2": {"bonded": "C to 1 Si and 1 Zr; C to 1 Zr (×4)", "bonds_to_the_slab_Å": {"C1–Si(s)": [1.86], "C1–Zr(s)": [2.39], "C2–Zr(s)": [2.5], "C4–Zr(s)": [2.65], "C6–Zr(s)": [2.65], "C8–Zr(s)": [2.5]}, "own_bonds_Å": {"C1–C2": 1.44, "C2–H3": 1.09, "C2–C4": 1.42, "C4–H5": 1.09, "C4–C6": 1.42, "C6–H7": 1.09, "C1–C8": 1.44, "C6–C8": 1.42, "C8–H9": 1.09}, "bader_charge_e": -1.18, "bader_charges_e": {"C1": -0.84, "C2": -0.17, "H3": 0.06, "C4": -0.12, "H5": 0.06, "C6": -0.12, "H7": 0.06, "C8": -0.17, "H9": 0.06}, "work_function_eV": {"clean": 4.95, "with_it": 4.36}, "d_band_centre_of_the_bonded_atoms_when_clean_eV": 1.3, "largest_move_of_a_slab_atom_Å": 0.66, "wavenumbers_cm-1": "121 172 189 261 279 375 584 647 785 801 833 843 861 893 1027 1033 1053 1144 1179 1293 1346 1400 1413 3087 3088 3128 3142", "poses_and_their_eV_above_it_on_the_structures_mesh": [["C to 1 Si and 1 Zr; C to 1 Zr (×4)", 0.0], ["C to 1 Si and 1 Zr; C to 1 Si", 0.36], ["C to 1 Si and 2 Zr; C to 1 Zr (×2)", 0.46], ["C to 1 Si and 2 Zr; C to 1 Zr (×2); C to 1 Si (×2)", 0.53]], "structure_Å": "C1 0.00 0.00 1.07; C2 0.03 1.37 1.50; H3 0.85 2.06 1.35; C4 -1.20 1.66 2.15; H5 -1.46 2.61 2.62; C6 -1.99 0.49 2.15; H7 -2.97 0.39 2.62; C8 -1.26 -0.53 1.50; H9 -1.60 -1.56 1.35; Zr(s) -1.56 1.05 -0.40; Si(s) 0.84 -0.56 -0.49"}, "run_times": ["a search for a fragment's poses with the learned potential PET-MAD (63 atoms): 499 s on 16 vCPUs (AMD EPYC).", "relaxations with a learned potential, and not DFT (63 atoms): 12 s on one shared H100.", "rev-vdW-DF2 relaxation of a slab, 6 runs (54 to 63 atoms): 18 to 177 s each on 16 vCPUs (AMD EPYC, Intel Xeon).", "rev-vdW-DF2 single point on a slab, with a search for lower electronic states, 3 runs (54 to 63 atoms): 11 to 136 s each on 16 vCPUs (AMD EPYC, Intel Xeon).", "r²SCAN+rVV10 single point on a slab, with a search for lower electronic states, 2 runs (54 to 63 atoms): 105 to 136 s each on 16 vCPUs (AMD EPYC, Intel Xeon).", "optB88-vdW single point on a slab, with a search for lower electronic states, 2 runs (54 to 63 atoms): 17 to 50 s each on 16 vCPUs (AMD EPYC, Intel Xeon).", "RPBE single point on a slab, with a search for lower electronic states, 2 runs (54 to 63 atoms): 12 to 16 s each on 16 vCPUs (AMD EPYC).", "rev-vdW-DF2 force constants of an adsorbate by finite differences in the DFT code, 2 runs (63 atoms): 284 to 531 s each on 16 vCPUs (AMD EPYC, Intel Xeon)."]}